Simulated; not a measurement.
{"formula": "Nb2Ru2SbAs", "space_group": "Pm", "property": "Bader charges", "method": {"name": "r²SCAN, with Bader's analysis of the density", "program": "our DFT code", "known_error": "In our tests on over 100 crystals, our DFT code's and VASP's mean charges of an element differed by 0.01 e in the median, and by about 0.3 e at most, in perchlorates, where our DFT code's match a calculation with all the electrons."}, "notes": ["Sites are numbered by element in the order of the structure's list, and are given only where an element's atoms differ by 0.05 e or more.", "A Bader charge is not an oxidation state: in a salt it's usually smaller, and in an alloy it also counts how the atoms share the space.", "Our own script averages the atoms' charges, and gives any maximum of the density on a bond between two like atoms of a non-metal or metalloid to those atoms.", "The values leave out spin–orbit coupling."], "caution": "The crystal's structure or ground state is in some doubt; see the notes after the results.", "values": {"mean_charges_e": {"Nb": 1.29, "Ru": -0.94, "Sb": -0.15, "As": -0.55}, "charges_of_unlike_sites_e": {"Nb1": 1.32, "Nb2": 1.28, "Nb3": 1.29, "Nb4": 1.3, "Nb5": 1.29, "Nb6": 1.3, "Nb7": 1.26, "Nb8": 1.27, "Ru1": -0.86, "Ru2": -1.11, "Ru3": -0.93, "Ru4": -0.85, "Ru5": -1.02, "Ru6": -0.85, "Ru7": -0.93, "Ru8": -0.93}, "mean_basin_volumes_Å3": {"Nb": 15.0, "Ru": 19.1, "Sb": 22.5, "As": 20.1}}, "structure": {"cell": {"a": 10.482, "b": 4.277, "c": 10.493, "beta": 109.49}, "sites": [["Nb", "1a", 0, 0, 0], ["Nb", "1a", 0.2433, 0, 0.7522], ["Nb", "1a", 0.4949, 0, 0.4888], ["Nb", "1a", 0.7491, 0, 0.2467], ["Nb", "1b", 0.1216, 0.5, 0.3649], ["Nb", "1b", 0.369, 0.5, 0.1232], ["Nb", "1b", 0.6265, 0.5, 0.8766], ["Nb", "1b", 0.87, 0.5, 0.6216], ["Ru", "1a", 0.2432, 0, 0.9994], ["Ru", "1a", 0.4974, 0, 0.7479], ["Ru", "1a", 0.741, 0, 0.4911], ["Ru", "1a", 0.9996, 0, 0.2431], ["Ru", "1b", 0.1196, 0.5, 0.6282], ["Ru", "1b", 0.3698, 0.5, 0.3642], ["Ru", "1b", 0.6282, 0.5, 0.1275], ["Ru", "1b", 0.8774, 0.5, 0.8774], ["Sb", "1a", 0.4969, 0, 0.9992], ["Sb", "1a", 0.7475, 0, 0.7467], ["Sb", "1a", 0.997, 0, 0.4957], ["Sb", "1b", 0.3703, 0.5, 0.6204], ["As", "1a", 0.2467, 0, 0.2459], ["As", "1b", 0.1215, 0.5, 0.8746], ["As", "1b", 0.6215, 0.5, 0.3699], ["As", "1b", 0.8737, 0.5, 0.1225]], "relaxed_in": "r²SCAN", "starting_structure": "a calculated one from the Open Quantum Materials Database"}, "ground_state": {"method": "r²SCAN", "program": "our DFT code", "energy_above_hull_meV_per_atom": 18, "magnetic_order": "none"}, "notes_on_the_results": {"notes": ["The remaining notes are on the crystal's structure and ground state.", "In r²SCAN, a gap as narrow as this crystal's is often half the real one, or less."]}, "run_times": {"this_property": ["Our DFT code, r²SCAN single point with Bader charges (24 atoms, 84 k-points): 65 s on 16 vCPUs (AMD EPYC)."]}}